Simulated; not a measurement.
{"formula": "SiC", "crystal": "4H-SiC", "space_group": "P6_3mc", "property": "how much a point defect lowers the lattice thermal conductivity", "of": {"defect": "As on Si's site", "site": "2a (0, 0, 0)", "charge": 1, "unpaired_electrons": 0, "guest's_distance_from_that_site_in_r²SCAN_Å": 0.01, "masses_amu": {"As": 74.9, "Si": 28.1}, "1e20_per_cm3_as_percent_of_the_atoms": 0.1}, "series": ["Defects on Si's site in 4H-SiC, at a charge of +1, as scatterers of heat", "As on Si's site in 4H-SiC, at each charge, as a scatterer of heat", "As on Si's site in different crystals, at a charge of +1, as a scatterer of heat"], "method": {"programs": "VASP 6.6.1 for the forces, phono3py 4.13 for three-phonon scattering and the Boltzmann equation, FourPhonon 1.3 for four-phonon scattering, and our own scripts for the sum over the three lowest branches, isotope scattering (by Tamura's formula), relaxations, force constants and T-matrix", "steps": ["The defect's spin and starting structure were taken from a separate search of ours in VASP, among several structures. By that search's energies in r²SCAN, set against HSE06's band edges, this is its stable charge for Fermi levels from 0 to 3.09 eV above the valence-band top, in a gap of 3.14 eV.", "It was relaxed in r²SCAN in supercells of 72 and 256 sites, and from r²SCAN's structure in HSE06 and in PBEsol in 72, each at that method's own lattice constants, in a uniform background charge. Since one k-point can distort a defect in the small supercell, r²SCAN relaxed it there with 3 symmetric ones, and the force that one alone then leaves was taken out of the other two methods' relaxations. Its distances and stretching constants are given for the large supercell in r²SCAN, and for the small one in the other two.", "In each of those, force constants were calculated for the guest and its first neighbours, and for any far-moved or spin-bearing atoms and their neighbours, by moves of ±0.02 Å, with symmetry used for equivalent atoms. In r²SCAN's small supercell that was done for the nearest 18 atoms, out to about the second neighbours, and every method takes the outer ones' part from there. HSE06 and PBEsol take the change from the small supercell to the large one from r²SCAN. Further out, to about 8 Å, the change in the force constants comes from the defect's strain and the pure crystal's third-order constants.", "Each phonon's rate of scattering is the T-matrix's, which holds to all orders for one defect in an endless crystal (after Mingo and others, 2010). It's averaged over the defect's orientations, multiplied by the concentration, and added to the phonon's other rates. A rate that is given for a frequency is a weighted mean over the phonons within about 12% of it, each scaled to it as the fourth power (or within about 20% and as the square, for the pure crystal's). So near a sharp resonance it can be far from the rate at that very frequency. Mass and bonds interfere, so their separate parts don't add up to the whole. A resonance here is a frequency at which one scattering channel's phase shift rises through an odd multiple of π/2, where that channel scatters as strongly as it can. It may be sharp or very broad, and is counted only if the shift goes on by at least 0.1π before it falls back. The shifts are found with the crystal's spectrum smoothed over about 0.2% of its highest frequency, so a resonance that needs a sharper feature of that spectrum, such as a flat band's edge, isn't counted. In 200 tests on coarser grids of frequencies and wavevectors, 96% gave the same result within 3%. In the others the lowest resonance moved by up to 60%, or was found on only one grid.", "The pure crystal was relaxed in each method, at 0 K and with no thermal expansion. HSE06's was relaxed in r²SCAN with the hybrid's change in the forces and stress added, as found in a supercell of 72 atoms.", "Its harmonic force constants come from moving each atom by ±0.02 Å, in r²SCAN in a supercell of 256 atoms. HSE06's and PBEsol's are those, plus the method's own difference from r²SCAN in 72 atoms. Each supercell has one k-point, away from Γ, and a cutoff of 420 eV. The dipoles' long-range part has VASP's Born charges in PBEsol, and the electronic permittivity in r²SCAN from our DFT code. It's multiplied by 1.02 in HSE06 and 0.92 in PBEsol, as fitted to their distant force constants.", "Its third- and fourth-order constants were fitted to the forces in small, randomly shaken supercells, in r²SCAN and in PBEsol. HSE06 has no fit of its own. It takes r²SCAN's, with the third order multiplied by 1.03, the ratio of the two methods' cubic forces in one shaken supercell.", "The conductivity is the lattice's alone, with three-phonon, four-phonon and natural isotope scattering, and is a mean over directions unless one is named. Relaxation times were summed over a mesh of 3,703 wavevectors, except in the three lowest branches, which our own script summed over 6,000 distinct ones that crowd towards Γ. There the three- and four-phonon rates are interpolated, with the three-phonon ones near Γ calculated on meshes two and four times as fine. For longer waves than were calculated, both are taken to fall as the square of the frequency. What the full solution of the Boltzmann equation adds to the relaxation times' result was taken from a mesh of 1,125 wavevectors, and the tunnelling between branches was added."], "known_error": "This method missed our pass mark against measurements at 300 K. For 11 impurities that give few free carriers, r²SCAN's added thermal resistivity is typically off by a factor of 1.6, either way, where the mark was 1.5. The worst three are off by 2.5 to 3, and the conductivity itself typically by 22%. Of 21 pairs of their samples that differ clearly, 15 are in the right order. A twelfth impurity gave no result. It's much worse for dopants that give free carriers. For five in Si, 3C-SiC and GaN, the measured added resistivity is typically four times r²SCAN's, and can be far more, probably because the carriers' own scattering is left out. So these values aren't those of a crystal with that many free carriers. The change in the force constants is cut off beyond the nearest atoms, in every method alike. Against r²SCAN's own forces for a frozen sound wave, on ten dopants, that put the bonds' part of the scattering off by about 10% in the middle of the acoustic band, and by a typical factor of 1.5 (2.7 at worst) at the lowest frequencies tested, either way. Against published calculations of 12 defects, r²SCAN's added resistivity is within 40% for nine. For three shallow dopants it's about two to four times smaller than theirs, which we haven't explained."}, "results": {"r²SCAN": {"mean_conductivity_at_300_K_without_free_carriers_W_per_m_K": {"pure": 412, "1e17 per cm³": 411, "1e18 per cm³": 404, "1e19 per cm³": 354, "1e20 per cm³": 215, "1e21 per cm³": 87.3}, "defects_per_cm3_that_lower_it_by": {"a tenth": 6.3e+18, "half": 1.1e+20}, "with_1e20_defects_per_cm3": {"fall_at_300_K_percent": 48, "added_thermal_resistivity_at_300_K_m_K_per_kW": 2.2, "conductivity_at_300_K_with_part_of_the_scattering_W_per_m_K": {"the change of mass alone": 213, "the change of the bonds alone": 401}, "other_conductivities_W_per_m_K": {"across c, at 300 K": {"pure": 438, "with_defects": 221}, "along c, at 300 K": {"pure": 360, "with_defects": 203}, "at 200 K": {"pure": 898, "with_defects": 371}, "at 400 K": {"pure": 260, "with_defects": 155}, "at 600 K": {"pure": 150, "with_defects": 103}, "with boundaries that limit free paths to 20 nm, at 300 K": {"pure": 32.1, "with_defects": 26.3}, "with boundaries that limit free paths to 100 nm, at 300 K": {"pure": 93.8, "with_defects": 58.3}, "with boundaries that limit free paths to 1000 nm, at 300 K": {"pure": 233, "with_defects": 111}}, "below_which_half_of_the_heat_is_carried_by_relaxation_times_at_300_K": {"frequency_THz": {"pure": 5.1}, "free_path_nm": {"pure": 700}}, "mean_scattering_rates_of_phonons_at_300_K_per_ns": {"2 THz": {"by_the_defects": 0.23, "by_their_mass_alone": 0.23, "by_their_bonds_alone": 0.0028, "in_the_pure_crystal": 1.9}, "3 THz": {"by_the_defects": 1.4, "by_their_mass_alone": 1.4, "by_their_bonds_alone": 0.017, "in_the_pure_crystal": 6.6}, "4 THz": {"by_the_defects": 6.1, "by_their_mass_alone": 6.4, "by_their_bonds_alone": 0.061, "in_the_pure_crystal": 6.6}, "6 THz": {"by_the_defects": 100, "by_their_mass_alone": 120, "by_their_bonds_alone": 0.34, "in_the_pure_crystal": 22}, "8 THz": {"by_the_defects": 120, "by_their_mass_alone": 120, "by_their_bonds_alone": 1.8, "in_the_pure_crystal": 30}, "12 THz": {"by_the_defects": 51, "by_their_mass_alone": 54, "by_their_bonds_alone": 4.4, "in_the_pure_crystal": 100}}}, "lowest_resonance": {"frequency_THz": 7.2}, "the_guest's_neighbours": [{"to": "4 C", "distance_Å": 1.92, "stretching_constant_eV_per_Å2": 10.9}], "Si's_neighbours_in_the_pure_crystal": [{"to": "4 C", "distance_Å": 1.88, "stretching_constant_eV_per_Å2": 10.2}], "principal_stiffnesses_against_moving_that_atom_alone_eV_per_Å2": {"As": [28.8, 29.2, 29.2], "Si in the pure crystal": [25.7, 26.7, 26.7]}}, "HSE06": {"mean_conductivity_at_300_K_without_free_carriers_W_per_m_K": {"pure": 454, "1e17 per cm³": 453, "1e18 per cm³": 445, "1e19 per cm³": 386, "1e20 per cm³": 230, "1e21 per cm³": 91.4}, "defects_per_cm3_that_lower_it_by": {"a tenth": 6e+18, "half": 1e+20}, "with_1e20_defects_per_cm3": {"fall_at_300_K_percent": 49, "added_thermal_resistivity_at_300_K_m_K_per_kW": 2.1, "conductivity_at_300_K_with_part_of_the_scattering_W_per_m_K": {"the change of mass alone": 226, "the change of the bonds alone": 440}, "other_conductivities_W_per_m_K": {"across c, at 300 K": {"pure": 482, "with_defects": 236}, "along c, at 300 K": {"pure": 396, "with_defects": 217}, "at 200 K": {"pure": 973, "with_defects": 388}, "at 400 K": {"pure": 287, "with_defects": 167}, "at 600 K": {"pure": 165, "with_defects": 112}, "with boundaries that limit free paths to 20 nm, at 300 K": {"pure": 33.0, "with_defects": 27.1}, "with boundaries that limit free paths to 100 nm, at 300 K": {"pure": 98.2, "with_defects": 61.0}, "with boundaries that limit free paths to 1000 nm, at 300 K": {"pure": 251, "with_defects": 117}}, "below_which_half_of_the_heat_is_carried_by_relaxation_times_at_300_K": {"frequency_THz": {"pure": 5.1}, "free_path_nm": {"pure": 820}}, "mean_scattering_rates_of_phonons_at_300_K_per_ns": {"2 THz": {"by_the_defects": 0.23, "by_their_mass_alone": 0.23, "by_their_bonds_alone": 0.0025, "in_the_pure_crystal": 1.8}, "3 THz": {"by_the_defects": 1.4, "by_their_mass_alone": 1.4, "by_their_bonds_alone": 0.016, "in_the_pure_crystal": 6.0}, "4 THz": {"by_the_defects": 6.0, "by_their_mass_alone": 6.4, "by_their_bonds_alone": 0.057, "in_the_pure_crystal": 5.9}, "6 THz": {"by_the_defects": 96, "by_their_mass_alone": 120, "by_their_bonds_alone": 0.32, "in_the_pure_crystal": 20}, "8 THz": {"by_the_defects": 120, "by_their_mass_alone": 120, "by_their_bonds_alone": 1.8, "in_the_pure_crystal": 30}, "12 THz": {"by_the_defects": 51, "by_their_mass_alone": 55, "by_their_bonds_alone": 4.4, "in_the_pure_crystal": 91}}}, "lowest_resonance": {"frequency_THz": 7.4}, "the_guest's_neighbours": [{"to": "4 C", "distance_Å": 1.91, "stretching_constant_eV_per_Å2": 11.9}], "Si's_neighbours_in_the_pure_crystal": [{"to": "4 C", "distance_Å": 1.88, "stretching_constant_eV_per_Å2": 10.7}], "principal_stiffnesses_against_moving_that_atom_alone_eV_per_Å2": {"As": [30.0, 30.5, 30.5], "Si in the pure crystal": [26.3, 27.4, 27.4]}}, "PBEsol": {"mean_conductivity_at_300_K_without_free_carriers_W_per_m_K": {"pure": 415, "1e17 per cm³": 414, "1e18 per cm³": 406, "1e19 per cm³": 354, "1e20 per cm³": 211, "1e21 per cm³": 84.3}, "defects_per_cm3_that_lower_it_by": {"a tenth": 6.1e+18, "half": 1.1e+20}, "with_1e20_defects_per_cm3": {"fall_at_300_K_percent": 49, "added_thermal_resistivity_at_300_K_m_K_per_kW": 2.3, "conductivity_at_300_K_with_part_of_the_scattering_W_per_m_K": {"the change of mass alone": 208, "the change of the bonds alone": 402}, "other_conductivities_W_per_m_K": {"across c, at 300 K": {"pure": 440, "with_defects": 216}, "along c, at 300 K": {"pure": 363, "with_defects": 200}, "at 200 K": {"pure": 888, "with_defects": 354}, "at 400 K": {"pure": 262, "with_defects": 153}, "at 600 K": {"pure": 151, "with_defects": 103}, "with boundaries that limit free paths to 20 nm, at 300 K": {"pure": 31.6, "with_defects": 26.0}, "with boundaries that limit free paths to 100 nm, at 300 K": {"pure": 92.0, "with_defects": 57.9}, "with boundaries that limit free paths to 1000 nm, at 300 K": {"pure": 230, "with_defects": 110}}, "below_which_half_of_the_heat_is_carried_by_relaxation_times_at_300_K": {"frequency_THz": {"pure": 4.9}, "free_path_nm": {"pure": 850}}, "mean_scattering_rates_of_phonons_at_300_K_per_ns": {"2 THz": {"by_the_defects": 0.27, "by_their_mass_alone": 0.26, "by_their_bonds_alone": 0.0034, "in_the_pure_crystal": 2.2}, "3 THz": {"by_the_defects": 1.7, "by_their_mass_alone": 1.7, "by_their_bonds_alone": 0.022, "in_the_pure_crystal": 6.0}, "4 THz": {"by_the_defects": 7.7, "by_their_mass_alone": 8.1, "by_their_bonds_alone": 0.075, "in_the_pure_crystal": 5.8}, "6 THz": {"by_the_defects": 140, "by_their_mass_alone": 160, "by_their_bonds_alone": 0.42, "in_the_pure_crystal": 23}, "8 THz": {"by_the_defects": 91, "by_their_mass_alone": 88, "by_their_bonds_alone": 2.8, "in_the_pure_crystal": 35}, "12 THz": {"by_the_defects": 48, "by_their_mass_alone": 52, "by_their_bonds_alone": 3.7, "in_the_pure_crystal": 100}}}, "lowest_resonance": {"frequency_THz": 7.0}, "the_guest's_neighbours": [{"to": "4 C", "distance_Å": 1.93, "stretching_constant_eV_per_Å2": 11.0}], "Si's_neighbours_in_the_pure_crystal": [{"to": "4 C", "distance_Å": 1.89, "stretching_constant_eV_per_Å2": 10.3}], "principal_stiffnesses_against_moving_that_atom_alone_eV_per_Å2": {"As": [27.5, 27.9, 27.9], "Si in the pure crystal": [24.6, 25.6, 25.6]}}}, "agreement": "At 300 K, 1e20 of these defects per cm³ lower the mean conductivity by 48% in r²SCAN, 49% in HSE06 and 49% in PBEsol. So the methods agree closely on the added resistivity, whose largest value is 1.09 times the smallest. Beside that of the Si that it replaces, the guest's mean stiffness is 10% higher in r²SCAN, 12% higher in HSE06 and 10% higher in PBEsol. In every method the change of mass alone scatters more than that of the bonds. The lowest resonance is at 7.2 THz in r²SCAN, 7.4 THz in HSE06 and 7.0 THz in PBEsol.", "structure": {"host": {"cell_in_Å": {"r²SCAN": {"a": 3.076, "c": 10.071}, "HSE06": {"a": 3.069, "c": 10.048}, "PBEsol": {"a": 3.079, "c": 10.08}}, "sites_in_r²SCAN": [["Si", "2a", 0.0, 0.0, 0.0], ["Si", "2b", 0.3333, 0.6667, 0.25], ["C", "2a", 0.0, 0.0, 0.1874], ["C", "2b", 0.3333, 0.6667, 0.4381]], "starting_structure": "a calculated one from the Alexandria database"}, "the_guest's_place_in_r²SCAN_as_fractions_of_the_cell": [0.999, 0.999, 0.001], "nearby_atoms_in_r²SCAN_in_Å_from_the_guest_with_x_along_a_and_y_in_the_plane_of_a_and_b": [["As", 0.0, 0.0, 0.0], ["C", 1.57, 0.91, -0.64], ["C", -1.57, 0.91, -0.64], ["C", 0.0, -1.81, -0.64], ["C", 0.0, 0.0, 1.93], ["Si", 1.56, -2.68, 0.0], ["Si", 3.1, -0.01, 0.0], ["Si", -3.1, -0.01, 0.0], ["Si", -1.56, -2.68, 0.0], ["Si", 0.0, 1.81, 2.53], ["Si", -1.54, 2.7, 0.0], ["Si", 1.56, -0.9, 2.53], ["Si", 1.54, 2.69, 0.0], ["Si", -1.56, -0.9, 2.53], ["Si", 1.55, 0.89, -2.56], ["Si", -1.54, 0.89, -2.56], ["Si", 0.0, -1.78, -2.56], ["C", 0.0, 0.0, -3.15]]}, "notes": {"on all the methods": ["These values are for this defect alone, spread at random, with no clusters or precipitates. The higher concentrations may be far more than the crystal can dissolve.", "A charged defect comes with free carriers or with other defects that balance its charge, and their own scattering is left out, as is any heat that carriers conduct. For a shallow dopant, the free carriers can scatter more than the dopant does.", "The charge's pull on the ions is included only within the supercell. In 16 tests in r²SCAN, carrying it on to 11 Å by Coulomb's law typically raised the added resistivity by about 10% (from −4 to +21%), so it's probably a little low here, unless other charges screen that pull. The rates at the lowest frequencies typically rose by half, and at most nearly threefold, while some others fell. In 56 more tests it moved the lowest resonance by over 10% in about a tenth, and at most by a factor of two.", "Spin–orbit coupling is left out.", "In r²SCAN, the added resistivity at 1e20 per cm³ changes by 2.5% without the finest mesh of wavevectors, by relaxation times, and by 1.3% if the second neighbours' own force constants come from the strain alone.", "The pure crystal's own force constants and scattering rates were calculated once beforehand, in 392 core-hours, which the runs below leave out.", "VASP prints its BRMIX warning once in a charged cell's first, rough run, since that starts from neutral atoms' density. That one is harmless."]}, "run_times": ["r²SCAN relaxation in VASP, 2 runs (72 to 256 atoms): 191 to 1,020 s each on 32 vCPUs (AMD EPYC, Intel Xeon).", "r²SCAN relaxation in VASP (72 atoms): 48 s on 16 vCPUs (Intel Xeon).", "r²SCAN force constants in VASP (72 atoms): 967 s on 16 vCPUs (Intel Xeon).", "the change in the force constants, and the supercell's stability, 4 runs: 2 to 3 s each on 4 vCPUs (AMD EPYC).", "r²SCAN force constants in VASP, 3 runs (256 atoms): 1,987 to 3,396 s each on 32 vCPUs (AMD EPYC).", "the T-matrix, and the Boltzmann equation in phono3py, 3 runs: 252 to 256 s each on 16 vCPUs (Intel Xeon).", "the scattering's phase shifts, for any resonances, 3 runs: 89 s each on 16 vCPUs (AMD EPYC).", "HSE06 relaxation in VASP (72 atoms): 317 s on 16 vCPUs (AMD EPYC).", "HSE06 force constants in VASP (72 atoms): 1,487 s on 16 vCPUs (Intel Xeon).", "PBEsol relaxation in VASP (72 atoms): 52 s on 16 vCPUs (AMD EPYC).", "PBEsol force constants in VASP (72 atoms): 223 s on 16 vCPUs (Intel Xeon)."]}